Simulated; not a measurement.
{"formula": "La4BiSb2Te", "space_group": "P2/m", "property": "optical response and colour of a metal", "method": {"name": "r²SCAN+rVV10", "program": "dft", "known_error": "In our tests on 21 metals, its reflectance near 633 nm missed the measured one by 4 percentage points in the median, but by 19 to 28 in copper, TiN and AuAl₂, and in an earlier test by 38 in VN."}, "notes": ["The spectrum is that of independent particles, without local fields or spin–orbit coupling. The free electrons' damping isn't calculated, but taken as 0.1 eV. The transitions between bands are smeared by 0.1 eV, and their lifetimes, which would smooth peaks and dips, are left out.", "A reflectance is a flat surface's at normal incidence, and the colour is that of its mirror reflection in daylight. They and ε are means over polarisations. The film is free-standing and has that mean ε, and the sunlight is AM1.5G. The sphere is far smaller than the wavelength, and a value for a range is a mean over photon energy.", "r²SCAN+rVV10 misplaces the f levels of La, so the transitions from or to them are unreliable.", "The lowest plasmon is taken as the first energy at which ε₁ rises through zero with an ε₂ under 2, or under 5 if that zero is sharp. The strongest peak of energy loss can lie far higher."], "values": {"unscreened_plasma_energy_of_free_electrons_eV": 3.04, "polarisation_of_plasmon_and_onset": "none, as they are those of the mean ε", "lowest_plasmon_eV": 0.86, "interband_onset_eV": null, "width_of_clear_window_above_plasmon_eV": 0.23, "reflectance_percent": {"450 nm": 35, "550 nm": 37, "633 nm": 36, "650 nm": 35}, "permittivity_at_633_nm": {"ε1": 10, "ε2": 8.7}, "interband_ε2": {"0.5 eV": 1.7, "0.75 eV": 0.45, "1 eV": 0.5, "1.25 eV": 2.5, "1.5 eV": 5.4, "2 eV": 8.8, "3 eV": 10, "5 eV": 10}, "colour_CIELAB": {"L*": 67, "a*": -1, "b*": 1, "C*": 1}, "sunlight_absorbed_by_an_opaque_piece_percent": 64, "daylight_through_a_10_nm_film_percent": 39, "width_of_hyperbolic_range_eV": 0.0, "absorption_of_a_small_sphere_in_water_um2_per_um3": {"400 to 700 nm": 11, "700 to 1350 nm": 3.3}, "mean_interband_ε2_from_800_to_2500_nm": 1.8}, "structure": {"cell": {"a": 7.997, "b": 4.622, "c": 8.01, "beta": 109.44}, "sites": [["La", "2m", 0.2459, 0, 0.7426], ["La", "2n", 0.2506, 0.5, 0.2557], ["Bi", "1a", 0, 0, 0], ["Sb", "1f", 0, 0.5, 0.5], ["Sb", "1g", 0.5, 0, 0.5], ["Te", "1e", 0.5, 0.5, 0]], "relaxed_in": "r²SCAN+rVV10", "starting_structure": "a calculated one from the Alexandria database"}, "ground_state": {"method": "r²SCAN+rVV10", "program": "dft", "energy_above_hull_meV_per_atom": 0, "magnetic_order": "none"}, "notes_on_the_results": {"notes": ["With the transitions between bands, the lowest plasmon lies at 0.86 eV, where the mean ε₁ rises through zero and ε₂, with the free electrons' part, is 1.8.", "Up to 8 eV, the mean ε₂ of the transitions between bands has local peaks of 11 at 3.6 eV and 10 at 5.0 eV. It is already over 1 at 0.3 eV, the lowest energy that is looked at, so no onset is given. But it falls under 1 higher up. Counting only energies below 5 eV, it stays there longest from 0.58 eV, and that stretch ends at 1.10 eV. It stays under 1 from the plasmon up to 1.10 eV, which is a clear window of 0.23 eV.", "Between 0.5 and 5 eV, a small sphere of it in water absorbs with its most prominent peak at 0.78 eV, where its cross-section for each volume is 35 μm² per μm³ and ε is −3.1 + 2.2i for the polarisation that absorbs most. By 5 eV that cross-section has risen further, to 43. The sphere's plasmon needs ε₁ near −3.5 and a small ε₂.", "From 5.14 eV to 5.37 eV, ε₁ is negative for one polarisation and positive for another. But to count as hyperbolic it has to be larger in size than ε₂ in both, and no such range is 0.05 eV wide. Within that stretch it comes nearest at 5.20 eV, where ε is −0.43 + 10i at 15° from a and 0.43 + 9.5i along b."]}, "run_times": {"this_property": ["r²SCAN+rVV10 single point with independent-particle optics (8 atoms, 240 k-points, 120-point k-mesh for the optics, 177 bands, k·p interpolation between the k-points): 56 s on 16 vCPUs (AMD EPYC)."]}}